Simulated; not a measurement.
{"formula": "MgMn3TiO8", "space_group": "P1", "property": "refractive index and optical absorption", "method": {"name": "r²SCAN+U by independent particles, moved to HSE06's gap, without excitons, local fields, phonons or spin–orbit coupling", "program": "dft", "known_error": "We have no test on magnets, and in our tests on 54 other crystals with direct gaps over 1.2 eV, it missed the refractive index measured below the gap by 3% on average."}, "notes": ["The onsets share the error of HSE06's gap. In our tests on 44 magnetic insulators of 3d metals, HSE06 missed the measured gap, mostly an edge of absorption, by 0.7 eV on average, and was usually too wide.", "The remaining notes are on the crystal's structure and ground state.", "In our tests on oxides, the gap in r²SCAN with a U missed measured ones by 0.5 eV on average, and was about as often too wide as too narrow.", "r²SCAN+U can choose the wrong magnetic order, or give one to a crystal that really has none."], "caution": "Some of these results are doubtful; see the notes after them.", "values": {"refractive_index_at_long_wavelengths": 2.16, "electronic_permittivity": 4.66, "refractive_index_at_589_nm": 2.26, "refractive_index_at_589_nm_by_polarisation": {"nearly perpendicular to the ab plane": 2.13, "at 8° from b": 2.3, "at 12° from a": 2.34}, "birefringence_at_long_wavelengths": 0.191, "birefringence_at_589_nm": 0.217, "abbe_number": null, "onset_of_direct_absorption_at_1_per_μm_eV": 2.67, "onset_above_band_gap_eV": 0.42, "onset_of_direct_absorption_at_10_per_μm_eV": 3.82, "direct_absorption_at_589_nm_per_μm": 0, "efficiency_of_an_ideal_solar_cell_0.5_μm_thick_by_direct_absorption_percent": 7.7}, "structure": {"cell": {"a": 5.758, "b": 5.851, "c": 5.871, "alpha": 118.32, "beta": 117.52, "gamma": 91.08}, "sites": [["Mg", "1a", 0, 0, 0], ["Mn", "1a", 0.1272, 0.3757, 0.7494], ["Mn", "1a", 0.6166, 0.3754, 0.7515], ["Mn", "1a", 0.6226, 0.8773, 0.2435], ["Ti", "1a", 0.625, 0.3986, 0.2566], ["O", "1a", 0.3826, 0.5861, 0.7538], ["O", "1a", 0.3992, 0.1807, 0.7976], ["O", "1a", 0.4117, 0.1517, 0.2959], ["O", "1a", 0.4161, 0.6332, 0.2538], ["O", "1a", 0.8235, 0.5971, 0.1832], ["O", "1a", 0.8411, 0.1279, 0.2484], ["O", "1a", 0.8594, 0.5894, 0.7159], ["O", "1a", 0.8688, 0.1557, 0.744]], "relaxed_in": "r²SCAN+U (U = 1.7 eV on Mn and 1.4 eV on Ti)", "starting_structure": "a calculated one from the Materials Project"}, "ground_state": {"method": "r²SCAN+U", "program": "dft", "energy_above_hull_meV_per_atom": 94, "magnetic_order": "antiferromagnetic", "kind_of_order_is_decided_in_this_method": false}, "notes_on_the_results": {"notes": ["Every transition is moved up by 1.25 eV, which makes the least direct gap 2.47 eV, as in HSE06. The band gap in HSE06 is 2.25 eV, and without phonons nothing is absorbed between the two.", "The transition across r²SCAN+U's least direct gap is forbidden or nearly so: its Kane energy 2|p|²/m is under 0.01 eV. No transition at that point up to 3.0 eV higher has a mean Kane energy of 1 eV.", "Some polarisation reaches 1 per μm at 2.61 eV, and at 2.96 eV all of them do, a spread of 0.35 eV. The first polarisation lies at 53° from a and the last at 27° from c, 77° apart.", "Up to 9 eV, the mean ε₂, smoothed by 0.1 eV, has peaks of 0.61 at 3.1 eV, 5.2 at 5.4 eV, 4.8 at 6.7 eV and 5.5 at 8.3 eV.", "The mean index rises by 0.1095 from 656 to 486 nm, for an Abbe number of 11.5, which doesn't count, since the crystal absorbs at or near those wavelengths.", "Sunlight (AM1.5G) offers 9.8 mA/cm² above the band gap of 2.25 eV, of which a film 500 nm thick on a mirror, with no reflection at its front, absorbs 4.3 by direct transitions. With only the radiative loss of a perfect absorber with that gap, a film's efficiency would be 7.7%. That is as uncertain as the absorption near the edge.", "The shift exceeds the gap that it corrects, so the strength of the absorption near the edge is uncertain. Where that absorption is strong, the index is uncertain too, even at long wavelengths. In a magnet one shift for all transitions is crude, and those within an ion's own shell, which colour many such crystals, are missing.", "The remaining notes are on the crystal's structure and ground state.", "The magnetic order is undecided, since the lowest states are too close to rank with confidence.", "The gap depends on the order: in r²SCAN+U and on the same k-points, another state, with a net moment of 3.0 μB per formula unit, has a gap that is 0.25 eV narrower."]}, "run_times": {"this_property": ["HSE06 single point with band energies (26 atoms, 24 k-points, bands at 5 k-points, spin-polarised): 64 s on 16 vCPUs (AMD EPYC).", "r²SCAN+U single point with independent-particle optics (26 atoms, 140 k-points, 70-point k-mesh for the optics, 224 bands, k·p interpolation between the k-points, spin-polarised): 7.2 min on 16 vCPUs (Intel Xeon).", "r²SCAN+U single point with independent-particle optics (26 atoms, 140 k-points, 1 k-point for the optics, 73 empty bands, spin-polarised): 2.2 min on 16 vCPUs (AMD EPYC).", "Together these used 2.8 vCPU-hours."]}}